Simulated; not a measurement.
{"formula": "K", "space_group": "Im-3m", "property": "a calculation that gave no result", "of": "relaxed structure and ground state", "method": {"name": "SCAN", "program": "VASP 6.6.1", "in_general": "The crystal is relaxed with density functional theory in VASP, a plane-wave PAW code, using SCAN, a meta-GGA functional, with spin. DFT starts from a learned potential's guess (PET-MAD or PET-OMat) where that lies near the starting structure, and from the starting structure too where the guess goes far. A few collinear magnetic orders are tried wherever a moment survives, and the relaxation keeps the starting symmetry unless such an order lowers it. All this is at 0 K, for perfectly ordered crystals, without zero-point energy, spin–orbit coupling, a Hubbard U or long-range dispersion forces. VASP gives the energies, forces and stresses, and our own optimiser moves the atoms and the cell, with the stress corrected for the finite cutoff."}, "notes": ["Its times may leave out other runs that it had begun."], "structure": {"relaxed_in": null, "starting_structure": "a measured one from the Crystallography Open Database", "before_relaxation": {"space_group": "Im-3m", "cell": {"a": 5.247}, "sites": [["K", "2a", 0, 0, 0]]}}, "notes_on_the_results": {"notes": ["The electrons did not reach self-consistency."]}, "run_times": {"this_calculation": ["VASP, SCAN single point, with its SCF unconverged, 2 runs (1 atom, 4×4×4 k-mesh, spin-polarised, light settings): 7.0 to 7.2 min each on 4 vCPUs (AMD EPYC).", "VASP, check of an input that wasn't run, unfinished: 2 s on 4 vCPUs (AMD EPYC).", "Together these used 57 vCPU-minutes."]}}